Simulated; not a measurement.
{"formula": "Ba2AgAu2", "space_group": "Immm", "property": "relaxed structure and formation energy", "method": {"name": "r²SCAN", "program": "our DFT code", "known_error": "On alloys and other crystals with few anions or none in our tests, it missed measured formation enthalpies by 0.05 eV per atom and volumes by 1.5% on average. Its competing phases and elements may have used any of our builds. Put on one zero, their energies agreed within 0.13 meV per atom in nine of ten, but about one magnetic run in fifty ended in another state."}, "notes": ["The values with spin–orbit coupling rest on a further run, with no atom moved. All the others leave it out. In our tests on six compounds, our DFT code and VASP differed by 0.01 eV per atom on average in the coupling's effect on the formation energy.", "The hull is built from a list of measured and predicted phases of these elements, in the same method. Most of those were relaxed by a learned potential and then loosely by DFT, which in a few left the potential's cell as it was.", "In our tests the cohesive energies of 22 transition metals missed by 0.4 eV per atom on average, and a compound carries its elements' errors in proportion.", "The states at the Fermi level are averaged over about 0.1 eV.", "The formation energy is relative to bcc Ba, fcc Ag and fcc Au."], "structure": {"cell": {"a": 4.583, "b": 6.978, "c": 9.339}, "sites": [["Ba", "4i", 0, 0, 0.2921], ["Ag", "2b", 0, 0.5, 0.5], ["Au", "4g", 0, 0.2765, 0]], "relaxed_in": "r²SCAN", "before_relaxation": {"source": "a calculated one from the Open Quantum Materials Database", "space_group": "Immm", "cell": {"a": 4.68, "b": 7.043, "c": 9.296}, "sites": [["Ba", "4i", 0, 0, 0.288], ["Ag", "2b", 0, 0.5, 0.5], ["Au", "4g", 0, 0.2853, 0]]}}, "values": {"formation_energy_eV_per_atom": -0.61, "energy_above_hull_meV_per_atom": 53, "cohesive_energy_eV_per_atom": 3.37, "band_gap_eV": 0.0, "states_at_fermi_level_per_eV_per_atom": 0.53, "unenhanced_sommerfeld_coefficient_mJ_per_K2_per_mol_of_atoms": 1.25, "density_g_per_cm3": 8.63, "volume_Å3_per_atom": 29.87, "magnetic_order": "none", "formation_energy_with_spin_orbit_eV_per_atom": -0.6, "band_gap_with_spin_orbit_eV": 0.0, "states_at_fermi_level_with_spin_orbit_per_eV_per_atom": 0.6, "dimensions_of_bonding": 3, "is_polar": false, "nearest_neighbours_Å": {"Ag–Au": 3.0, "Ba–Au": 3.34}, "neighbours": {"Ba": "6 Au (2 at 3.34 and 4 at 3.38 Å), 4 Ag (2 at 3.56 and 2 at 3.99 Å) and 1 Ba at 3.88 Å", "Ag": "4 Au at 3.00 Å and 8 Ba (4 at 3.56 and 4 at 3.99 Å)", "Au": "2 Ag at 3.00 Å, 1 Au at 3.12 Å and 6 Ba (2 at 3.34 and 4 at 3.38 Å)"}, "lowest_mixture_of_other_formulas": [{"formula": "BaAgAu", "space_group": "P-6m2", "share_of_atoms": 0.6, "formation_energy_eV_per_atom": -0.58, "structure_is_from": "OQMD"}, {"formula": "BaAu", "space_group": "Pnma", "share_of_atoms": 0.4, "formation_energy_eV_per_atom": -0.789, "structure_is_from": "the Materials Project"}], "energy_above_that_mixture_meV_per_atom": 53}, "notes_on_the_results": {"notes": ["DFT reaches this structure both by itself and after a learned potential has taken the relaxation's first steps. No distortion of lower symmetry was looked for, except any that an order of spins or orbitals brings, so the crystal may be unstable against one.", "Another structure of this formula, one from Alexandria in space group C2/m, lies 39 meV per atom below the crystal. That structure has a formation energy of −0.650 eV per atom and 31.2 Å³ per atom, and is listed with 10 atoms in its primitive cell. On its own mesh of k-points, that structure's gap is zero in r²SCAN.", "No lower state came from starting with parallel spins."]}, "run_times": {"relaxation_and_ground_state": ["The learned potential PET-MAD, first guess at the structure, which DFT may not use (5 atoms): 9 s on 4 vCPUs (Intel Xeon).", "Our DFT code, r²SCAN single point, 6 runs (5 atoms): from 7 s (256 k-points, light settings) to 13 s (576 k-points) on 4 vCPUs (AMD EPYC), summing to 64 s.", "Our DFT code, r²SCAN relaxation, 2 runs (5 atoms): 10 s (96 k-points, 4 steps) and 19 s (256 k-points, 6 steps) on 4 vCPUs (AMD EPYC).", "Our DFT code, r²SCAN single point with band energies (5 atoms, 288 k-points, bands at 244 k-points): 18 s on 4 vCPUs (AMD EPYC).", "Our DFT code, r²SCAN single point with density of states (5 atoms, 135 k-points, 1,080-point k-mesh for the density of states): 15 s on 4 vCPUs (AMD EPYC).", "Our DFT code, r²SCAN+SOC single point with density of states (5 atoms, 135 k-points, 1,080-point k-mesh for the density of states): 12 s on 16 vCPUs (AMD EPYC).", "Together these used 12 vCPU-minutes."]}}